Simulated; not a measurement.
{"formula": "Y3ZrO6", "space_group": "R-3", "property": "spin–orbit splittings at the band edges", "method": {"name": "r²SCAN with spin–orbit coupling", "program": "dft", "known_error": "In our tests on 11 semiconductors with no atom heavier than tellurium, r²SCAN's split-off energies were typically 5% under the measured ones (in Carrier and Wei, arXiv:cond-mat/0403409), while its gaps are usually too narrow, and its spin splittings have had only one test against measurement (Sakano et al., arXiv:1205.3005)."}, "notes": ["The bands, and so the gap, were made self-consistent with spin–orbit coupling, with no atom moved.", "The crystal has an inversion, which with time reversal keeps every level twofold, so no band's spins are split.", "Coordinates of k are in the reciprocal axes of the conventional cell."], "caution": "The crystal's structure or ground state is in some doubt; see the notes after the results.", "structure": {"cell": {"a": 9.476, "c": 11.17}, "sites": [["Y", "18f", 0.0368, 0.256, 0.2166], ["Zr", "3a", 0, 0, 0], ["Zr", "3b", 0, 0, 0.5], ["O", "18f", 0.0289, 0.2278, 0.4151], ["O", "18f", 0.032, 0.1871, 0.8849]], "relaxed_in": "r²SCAN", "starting_structure": "a calculated one from the Alexandria database"}, "values": {"r²SCAN_gap_without_the_coupling_eV": 0.19, "r²SCAN_gap_with_the_coupling_eV": 0.19, "valence_top_at": "zone-boundary point k = (0, 1, 0.5)", "conduction_bottom_at": "Γ", "valence_spin_splitting_meV": 0, "valence_spin_splitting_coefficient_α_eV_Å": 0, "conduction_spin_splitting_meV": 0, "conduction_spin_splitting_coefficient_α_eV_Å": 0}, "ground_state": {"method": "r²SCAN", "program": "dft", "energy_above_hull_meV_per_atom": 88, "magnetic_order": "none"}, "notes_on_the_results": {"notes": ["Without the coupling, neither edge is a threefold level that lies clear of the other bands, so no split-off energy is given.", "The remaining notes are on the crystal's structure and ground state.", "In r²SCAN, a gap as narrow as this crystal's is often half the real one, or less."]}, "run_times": {"this_property": ["r²SCAN+SOC single point with band energies (20 atoms, 54 k-points, with a search for the band edges over many further k-points): 11 s on 16 vCPUs (AMD EPYC)."]}}